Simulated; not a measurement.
{"formula": "Ni5O6", "space_group": "C2/m", "property": "band gap", "method": {"name": "HSE06, without phonons or spin–orbit coupling", "program": "dft", "known_error": "In our tests on 44 magnetic insulators of 3d metals, HSE06 missed the measured gap, mostly an edge of absorption, by 0.7 eV on average, and was usually too wide."}, "notes": ["The least direct gap is taken within one spin.", "HSE06's band edges were sought on its k-mesh, at points where the ground state's bands lie at or near their edges, and where its own levels pointed to a narrower gap. So a place that symmetry doesn't fix is usually taken from those bands, and is only rough.", "HSE06 can hold up moments and open a false gap in a compound that is really a metal, as many with one d electron or a mixed valence are.", "Coordinates of k are in the reciprocal axes of the conventional cell.", "The remaining notes are on the crystal's structure and ground state.", "r²SCAN+U can choose the wrong magnetic order, or give one to a crystal that really has none."], "caution": "The crystal's structure or ground state is in some doubt; see the notes after the results.", "structure": {"cell": {"a": 5.126, "b": 8.652, "c": 5.108, "beta": 111.02}, "sites": [["Ni", "2a", 0, 0, 0], ["Ni", "4g", 0, 0.3393, 0], ["Ni", "4h", 0, 0.1694, 0.5], ["O", "4i", 0.2571, 0, 0.7788], ["O", "8j", 0.2215, 0.1848, 0.2335]], "relaxed_in": "r²SCAN+U (U = 2.4 eV on Ni)", "starting_structure": "a calculated one from the Materials Project"}, "values": {"band_gap_eV": 1.6, "gap_type": "indirect", "valence_top_at": "near k = (0.3, 0.97, −0.17)", "conduction_bottom_at": "zone-boundary point k = (0, 1, 0.5)", "least_direct_gap_eV": 1.94, "least_direct_gap_at": "zone-boundary point k = (0.5, 0.5, 0)", "sizes_of_the_largest_moments_within_atomic_spheres_μB": {"Ni": 1.69, "O": 0.14}}, "ground_state": {"method": "r²SCAN+U", "program": "dft", "energy_above_hull_meV_per_atom": 55, "band_gap_eV": 0.32, "magnetic_order": "ferrimagnetic", "kind_of_order_is_decided_in_this_method": false}, "notes_on_the_results": {"notes": ["Both edges belong to the majority spin.", "The remaining notes are on the crystal's structure and ground state.", "The magnetic order is undecided, since most of the net moment is that of Ni spins, alone or in chains or layers, on which the other spins' couplings largely cancel, and no order was obtained that differs only in that these alternate."]}, "run_times": {"this_property": ["HSE06 single point with band energies (11 atoms, 4×4×4 k-mesh, bands at 1 k-point, spin-polarised): 72 s on 16 vCPUs (AMD EPYC)."]}}